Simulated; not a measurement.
{"formula": "La", "space_group": "P6_3/mmc", "property": "the elastic constants, and the bulk, shear and Young's moduli, in HSE06+D3", "method": {"name": "small strains in HSE06, starting from the crystal as relaxed in HSE06+D3", "program": "dft", "run_in": "HSE06+D3", "as_run": ["The DFT code strained the relaxed crystal in HSE06+D3. Its stresses are corrected for a coarse k-mesh by runs of r²SCAN+rVV10. r²SCAN+rVV10 has next to no gap there, so a second coarse mesh checks that correction."], "in_general": "The crystal is relaxed in HSE06, with D3 dispersion if its ground state is in HSE06+D3 or has layers, chains or molecules, and strained slightly along each independent direction, in its magnetic order. Each cell's atoms are relaxed on a coarse k-mesh, and r²SCAN's change of stress on a fine one corrects for that, except in magnetic, correlated or nearly gapless insulators. The moduli are Hill's means at 0 K. The DFT code relaxes the crystal and each strained cell's atoms, and gives the stresses. Our own scripts combine them and fit the constants."}, "notes": ["The DFT code strained the relaxed crystal in HSE06+D3. Its stresses are corrected for a coarse k-mesh by runs of r²SCAN+rVV10. r²SCAN+rVV10 has next to no gap there, so a second coarse mesh checks that correction."], "structure": {"cell": {"a": 3.662, "c": 11.636}, "sites": [["La", "2a", 0, 0, 0], ["La", "2c", "1/3", "2/3", 0.25]], "relaxed_in": "HSE06+D3", "starting_structure": "a measured one from the Crystallography Open Database"}, "values": {"bulk_modulus_in_HSE06+D3_in_GPa": 25, "shear_modulus_in_HSE06+D3_in_GPa": 17, "Young's_modulus_in_HSE06+D3_in_GPa": 42}, "notes_on_the_results": {"notes": ["Elastic constants in GPa (atoms relaxed under strains of about 2%, x along a and y in the plane of a and b): C₁₁ = 51.2, C₁₂ = 19.8, C₁₃ = 7.2, C₃₃ = 58.0, C₄₄ = 15.1.", "A polycrystal, by Hill's mean: bulk modulus 25.4 GPa, shear modulus 17.2 GPa, Young's modulus 42.1 GPa, Poisson's ratio 0.22.", "With 400 k-points on the coarse mesh in place of 243, the bulk and shear moduli are 25.9 and 17.7 GPa, and single strains' stiffnesses move by up to 5%.", "Held at HSE06+D3's lattice and not its own, and with its atoms relaxed, r²SCAN+rVV10 gives a bulk modulus of 27.9 GPa and a shear modulus of 15.8 GPa."], "on_the_method": {"caveats": ["With 400 k-points on the coarse mesh in place of 243, the bulk and shear moduli are 25.9 and 17.7 GPa, and single strains' stiffnesses move by up to 5%."]}}, "run_times": {"this_calculation": ["r²SCAN+rVV10 relaxation in a fixed cell for the elastic constants, 5 runs (4 atoms, 2,800 k-points): from 6 s (1 step) to 89 s (4 steps) on 16 vCPUs, summing to 2.9 min.", "HSE06+D3 relaxation in a fixed cell for the elastic constants, 4 runs (4 atoms, 243 k-points): from 33 s (1 step) to 5.4 min (3 steps) on 16 vCPUs, summing to 7.9 min.", "r²SCAN+rVV10 single point for the elastic constants, 10 runs (4 atoms): from 3 s (243 k-points) to 15 s (400 k-points) on 4 vCPUs (AMD EPYC), summing to 89 s.", "r²SCAN+rVV10 single point for the elastic constants, 2 runs (4 atoms, 2,800 k-points): 18 to 24 s each on 16 vCPUs.", "HSE06+D3 single point for the elastic constants, 4 runs (4 atoms, 400 k-points): 48 s to 4.0 min each on 16 vCPUs, summing to 9.3 min.", "Together these used 5.6 vCPU-hours."]}}